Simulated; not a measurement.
{"formula": "Cs6AuCl5", "space_group": "C2/m", "property": "spin–orbit splittings at the band edges", "method": {"name": "r²SCAN with spin–orbit coupling", "program": "dft", "known_error": "In our tests on 11 semiconductors with no atom heavier than tellurium, r²SCAN's split-off energies were typically 5% under the measured ones (in Carrier and Wei, arXiv:cond-mat/0403409), while its gaps are usually too narrow, and its spin splittings have had only one test against measurement (Sakano et al., arXiv:1205.3005)."}, "notes": ["The bands, and so the gap, were made self-consistent with spin–orbit coupling, with no atom moved.", "The crystal has an inversion, which with time reversal keeps every level twofold, so no band's spins are split.", "Coordinates of k are in the reciprocal axes of the conventional cell.", "The remaining notes are on the crystal's structure and ground state.", "In our tests on compounds of Rh, Ir, Pd, Pt or Au with oxygen or a halogen, the gap in r²SCAN+rVV10 was typically 30 to 50% narrower than HSE06's, which may itself be too wide.", "With spin–orbit coupling a gap in r²SCAN+rVV10 is usually too narrow, so it needn't be nearer the real one than the gap without."], "structure": {"cell": {"a": 8.523, "b": 14.762, "c": 8.52, "beta": 109.49}, "sites": [["Cs", "4i", 0.2559, 0, 0.7472], ["Cs", "8j", 0.2453, 0.33, 0.7464], ["Au", "2a", 0, 0, 0], ["Cl", "2d", 0, 0.5, 0.5], ["Cl", "4g", 0, 0.3327, 0], ["Cl", "4h", 0, 0.1643, 0.5]], "relaxed_in": "r²SCAN+rVV10", "starting_structure": "a calculated one from the Alexandria database"}, "values": {"r²SCAN_gap_without_the_coupling_eV": 4.19, "r²SCAN_gap_with_the_coupling_eV": 4.06, "valence_top_at": "near k = (0.38, 0.96, −0.17)", "conduction_bottom_at": "zone-boundary point k = (0, 0, 0.5)", "valence_spin_splitting_meV": 0, "valence_spin_splitting_coefficient_α_eV_Å": 0, "conduction_spin_splitting_meV": 0, "conduction_spin_splitting_coefficient_α_eV_Å": 0}, "ground_state": {"method": "r²SCAN+rVV10", "program": "dft", "energy_above_hull_meV_per_atom": 53, "magnetic_order": "none"}, "notes_on_the_results": {"notes": ["Without the coupling, the conduction edge at the zone-boundary point k = (0, 0, 0.5) has three levels within 391 meV. With it, the second pair of levels there lies 393 meV higher than the first, and the third 581 meV higher. The closest fit to one threefold level has a split-off energy of 370 meV. That doesn't count as a value, since levels so far apart may be unrelated, and fit by chance.", "Without the coupling, the valence edge isn't a threefold level that lies clear of the other bands, so it gets no split-off energy."]}, "run_times": {"this_property": ["r²SCAN single point (12 atoms, 3×3×3 k-mesh): 18 s on 4 vCPUs (Intel Xeon).", "r²SCAN single point (12 atoms, 100 k-points): 15 s on 16 vCPUs (Intel Xeon).", "r²SCAN single point with band energies, 2 runs (12 atoms, 3×3×3 k-mesh): 10 s (bands at 34 k-points) and 23 s (bands at 76 k-points) on 16 vCPUs (Intel Xeon).", "r²SCAN single point with band energies (12 atoms, 3×3×3 k-mesh, bands at 17 k-points): 31 s on 4 vCPUs (Intel Xeon).", "r²SCAN+SOC single point with band energies (12 atoms, 3×3×3 k-mesh, with a search for the band edges over many further k-points): 9 s on 16 vCPUs (AMD EPYC).", "Together these used 18 vCPU-minutes."]}}